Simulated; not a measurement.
{"formula": "CoAl", "space_group": "Pm-3m", "property": "core-level shift in X-ray photoemission", "of": {"line": "Al 2p", "reference": "aluminium, in space group 225"}, "method": {"name": "r²SCAN without spin–orbit coupling, with a core electron lifted to the Fermi level on one atom in a supercell of 32 atoms, and the valence electrons relaxed (ΔSCF). Our own script subtracts the reference crystal's result", "program": "VASP 6.6.1", "known_error": "Our only tests on magnets were ten lines of Fe, Co, Ni, NiO, Co₃Sn₂S₂, CuBi₂O₄ and VN (to which r²SCAN gives moments), of which divalent Cu's lay 1.5 eV below the measured one, and the others from 0.7 below to 0.4 above, while in ionic oxides without moments most lines were about 1 eV too high."}, "notes": ["The spins were started in the crystal's antiferromagnetic order. The reference, aluminium, is calculated with no moments allowed, so any shift includes what the moments themselves do.", "A positive shift is a higher binding energy than the reference's. The initial-state part is from the level's depth in the ground state, and the screening part is positive where the hole is screened less well than in the reference. Satellites, vibrations and surfaces are left out.", "The level's depth is from the crystal's own cell, and the screening part from two runs of the supercell with the same settings, with the hole and without. There the hole's atom is a species of its own, and the others may have softer PAW files.", "The reference was calculated at its measured structure.", "The remaining notes are on the crystal's structure and ground state.", "r²SCAN can give a metal moments that are too large, or that the real one lacks, and can choose the wrong order."], "caution": "The crystal's structure or ground state is in some doubt; see the notes after the results.", "structure": {"cell": {"a": 2.834}, "sites": [["Co", "1a", 0, 0, 0], ["Al", "1b", 0.5, 0.5, 0.5]], "relaxed_in": "r²SCAN", "starting_structure": "a calculated one from the Materials Project"}, "values": {"binding_energy_from_the_fermi_level_eV": 72.11, "binding_energy_shift_eV": -0.59, "initial_state_part_eV": -1.17, "screening_part_eV": 0.58, "counted_from": "the Fermi level", "reference_counted_from": "the Fermi level"}, "ground_state": {"method": "r²SCAN", "program": "our DFT code", "energy_above_hull_meV_per_atom": 0, "magnetic_order": "antiferromagnetic"}, "notes_on_the_results": {"notes": ["The remaining notes are on the crystal's structure and ground state.", "In its magnetic order, a distortion strains the crystal by up to 1.7%, which is averaged out in the structure that is given."]}, "run_times": {"this_property": ["VASP, r²SCAN ground state with its core levels, 2 runs: 12 s (1 atom, 23×23×23 k-mesh) and 92 s (4 atoms, 4,608 k-points, spin-polarised) on 16 vCPUs (AMD EPYC).", "VASP, r²SCAN ΔSCF core-level binding energy from a ground state and a core-hole run, 2 runs: 77 s (27 atoms, 4×4×4 k-mesh) and 5.7 min (32 atoms, 75 k-points, spin-polarised) on 16 vCPUs (AMD EPYC).", "Together these used 2.3 vCPU-hours.", "Its runs, timed or not, include those on its reference."]}}